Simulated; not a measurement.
{"formula": "Ba5Ta4O15", "space_group": "P-3m1", "property": "the gap in a hybrid whose share of exact exchange follows the crystal's screening", "method": {"name": "a dielectric-dependent hybrid, starting from the crystal as relaxed in r²SCAN", "program": "dft", "run_in": "DD-r²SCANH with spin–orbit coupling", "in_general": "DD-r²SCANH is r²SCAN with a share 1/ε∞ of exact exchange at every range. Elements beyond Ni bring spin–orbit coupling, except beside some lanthanides. Zero-point motion, narrowing wide gaps by up to 1 eV, is omitted. Allowing for both, over 39 solids (Riemelmoser et al., 2026, Nat. Commun. 17, 8323) its mean error was 0.1 eV for gaps under 4.5 eV and 0.4 above. HSE06 rivals it only below 2 eV. The DFT code gives the permittivity and the levels, and our own scripts find the band edges among them.", "caveats": ["This hybrid has no fitted number, but its authors chose r²SCAN as its base by agreement with measured band gaps, and this crystal may have been among those compared."]}, "notes": ["The DFT code calculated the crystal as relaxed in r²SCAN, with no atom moved, in the dielectric-dependent hybrid DD-r²SCANH, which here is r²SCAN with 22.8% exact exchange at every range."], "values": {"band_gap_by_DD-r²SCANH_in_eV": 5.31, "excess_of_the_least_direct_gap_over_the_band_gap_by_DD-r²SCANH_in_eV": 0.01, "electronic_permittivity_by_r²SCAN": 4.39}, "structure": {"cell": {"a": 5.8, "c": 11.85}, "sites": [["Ba", "1a", 0, 0, 0], ["Ba", "2d", "1/3", "2/3", 0.2114], ["Ba", "2d", "1/3", "2/3", 0.5681], ["Ta", "2c", 0, 0, 0.3137], ["Ta", "2d", "1/3", "2/3", 0.8962], ["O", "3e", 0.5, 0, 0], ["O", "6i", 0.1633, 0.8367, 0.3859], ["O", "6i", 0.1689, 0.8311, 0.8093]], "relaxed_in": "r²SCAN", "starting_structure": "a measured one from the Crystallography Open Database"}, "notes_on_the_results": {"notes": ["That share is the inverse of the electronic permittivity, which by perturbation theory in r²SCAN is 4.39, the mean of the principal values 4.09, 4.55 and 4.55.", "Band gap in DD-r²SCANH, with spin–orbit coupling: 5.31 eV, indirect, from A to Γ. At their nearest, the two edges' k-points lie 0.27 Å⁻¹ apart. The least direct gap is 5.32 eV, at A. Without the coupling the band gap is 5.41 eV. The change that the coupling makes was found on a coarser k-mesh."]}, "run_times": {"this_calculation": ["r²SCAN DFPT permittivity and Born charges with their ground state (24 atoms, 36 k-points, further k-points of its own for the field's response): 17 s on 16 vCPUs (AMD EPYC).", "r²SCAN-based global hybrid single point with band energies, 2 runs (24 atoms): 60 s (18 k-points, bands at 2 k-points) and 67 s (36 k-points, bands at 3 k-points) on 16 vCPUs (AMD EPYC).", "r²SCAN-based global hybrid+SOC single point (24 atoms, 18 k-points): 3.7 min on 16 vCPUs (AMD EPYC).", "Together these used 98 vCPU-minutes."]}}